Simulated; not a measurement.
{"formula": "KSn3Br7", "space_group": "C2/m", "property": "refractive index and optical absorption", "method": {"name": "r²SCAN+rVV10 by independent particles, moved to HSE06's gap, without excitons, local fields, phonons or spin–orbit coupling", "program": "dft", "known_error": "In our tests on 54 crystals with direct gaps over 1.2 eV, it missed the refractive index measured below the gap by 3% on average, while Abbe numbers were about a quarter too high, and absorption near the edge was often only half the measured."}, "notes": ["The onsets share the error of HSE06's gap. In our tests on 31 oxides and halides of Zn, Cd, Ga, In, Ge, Sn or Sb, HSE06's gap was nearly always narrower than the measured one, by 0.55 eV on average.", "Coordinates of k are in the reciprocal axes of the conventional cell.", "The remaining notes are on the crystal's structure and ground state.", "The gap of a halide in r²SCAN+rVV10 is typically 25 to 35% too narrow, by our tests."], "caution": "Some of these results are doubtful; see the notes after them.", "values": {"refractive_index_at_long_wavelengths": 2.36, "electronic_permittivity": 5.58, "refractive_index_at_589_nm": 2.58, "refractive_index_at_589_nm_by_polarisation": {"at 18° from c": 2.42, "at 35° from a": 2.55, "along b": 2.77}, "birefringence_at_long_wavelengths": 0.217, "birefringence_at_589_nm": 0.351, "abbe_number": null, "onset_of_direct_absorption_at_1_per_μm_eV": 2.75, "onset_above_band_gap_eV": 0.26, "onset_of_direct_absorption_at_10_per_μm_eV": 3.03, "direct_absorption_at_589_nm_per_μm": 0, "efficiency_of_an_ideal_solar_cell_0.5_μm_thick_by_direct_absorption_percent": 7.0}, "structure": {"cell": {"a": 9.406, "b": 10.955, "c": 7.152, "beta": 106.96}, "sites": [["K", "2a", 0, 0, 0], ["Sn", "2b", 0, 0.5, 0], ["Sn", "4h", 0, 0.2719, 0.5], ["Br", "2c", 0, 0, 0.5], ["Br", "4i", 0.3392, 0, 0.2957], ["Br", "8j", 0.1783, 0.2941, 0.2172]], "relaxed_in": "r²SCAN+rVV10", "starting_structure": "a calculated one from the Alexandria database"}, "ground_state": {"method": "r²SCAN+rVV10", "program": "dft", "energy_above_hull_meV_per_atom": 68, "magnetic_order": "none"}, "notes_on_the_results": {"notes": ["Every transition is moved up by 0.44 eV, which makes the least direct gap 2.74 eV, as in HSE06. The band gap in HSE06 is 2.49 eV, and without phonons nothing is absorbed between the two.", "The transition across r²SCAN+rVV10's least direct gap, at the zone-boundary point k = (0.5, 0.5, 0), is allowed: its Kane energy 2|p|²/m is 1.89 eV, as a mean over polarisations.", "Some polarisation reaches 1 per μm at 2.74 eV, and at 3.06 eV all of them do, a spread of 0.32 eV. The first polarisation lies along b and the last at 27° from c, 90° apart.", "Up to 10 eV, the mean ε₂, smoothed by 0.1 eV, has peaks of 7.5 at 4.3 eV and 9.2 at 5.1 eV.", "The mean index rises by 0.2486 from 656 to 486 nm, for an Abbe number of 6.4, which doesn't count, since the crystal absorbs at or near those wavelengths.", "Sunlight (AM1.5G) offers 6.3 mA/cm² above the band gap of 2.49 eV, of which a film 500 nm thick on a mirror, with no reflection at its front, absorbs 3.5 by direct transitions. With only the radiative loss of a perfect absorber with that gap, a film's efficiency would be 7.0%.", "Spin–orbit coupling, which is left out, narrows the least direct gap by 0.07 eV, and may move the onsets by as much."]}, "run_times": {"this_property": ["HSE06 single point with band energies (11 atoms, 36 k-points, bands at 6 k-points): 26 s on 16 vCPUs (Intel Xeon).", "r²SCAN+rVV10 single point with independent-particle optics (11 atoms, 48 k-points, 24-point k-mesh for the optics, 112 bands, k·p interpolation between the k-points): 63 s on 4 vCPUs (Intel Xeon).", "r²SCAN+rVV10 single point with independent-particle optics (11 atoms, 48 k-points, 1 k-point for the optics, 22 empty bands): 33 s on 4 vCPUs (Intel Xeon).", "Together these used 13 vCPU-minutes."]}}